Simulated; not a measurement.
{"formula": "C15H23AlSi", "space_group": "P-1", "property": "spin–orbit splittings at the band edges", "method": {"name": "r²SCAN with spin–orbit coupling", "program": "dft", "known_error": "In our tests on 11 semiconductors with no atom heavier than tellurium, r²SCAN's split-off energies were typically 5% under the measured ones (in Carrier and Wei, arXiv:cond-mat/0403409), while its gaps are usually too narrow, and its spin splittings have had only one test against measurement (Sakano et al., arXiv:1205.3005)."}, "notes": ["The bands, and so the gap, were made self-consistent with spin–orbit coupling, with no atom moved.", "The crystal has an inversion, which with time reversal keeps every level twofold, so no band's spins are split.", "Coordinates of k are in the reciprocal axes of the conventional cell.", "The remaining notes are on the crystal's structure and ground state.", "In a crystal of molecules, the gap in r²SCAN+rVV10 was typically 35 to 45% narrower than by G₀W₀ in our tests."], "structure": {"cell": {"a": 9.07, "b": 9.282, "c": 10.426, "alpha": 94.96, "beta": 101.47, "gamma": 118.96}, "sites": [["Al", "2i", 0.119, 0.0616, 0.1159], ["Si", "2i", 0.1273, 0.3795, 0.3378], ["C", "2i", 0.0562, 0.5776, 0.709], ["C", "2i", 0.0873, 0.2404, 0.4622], ["C", "2i", 0.1461, 0.2808, 0.1832], ["C", "2i", 0.1491, 0.1294, 0.9301], ["C", "2i", 0.1856, 0.3707, 0.0865], ["C", "2i", 0.2103, 0.3053, 0.9643], ["C", "2i", 0.2109, 0.0793, 0.8318], ["C", "2i", 0.2729, 0.9626, 0.3348], ["C", "2i", 0.2493, 0.8255, 0.1088], ["C", "2i", 0.2837, 0.9874, 0.1928], ["C", "2i", 0.3093, 0.4161, 0.8916], ["C", "2i", 0.3148, 0.1915, 0.7629], ["C", "2i", 0.3338, 0.5877, 0.4176], ["C", "2i", 0.36, 0.3592, 0.7907], ["C", "2i", 0.4689, 0.1288, 0.2003], ["H", "2i", 0.022, 0.4788, 0.7669], ["H", "2i", 0.0369, 0.8794, 0.5737], ["H", "2i", 0.0836, 0.5352, 0.6203], ["H", "2i", 0.0867, 0.3025, 0.5558], ["H", "2i", 0.1427, 0.863, 0.3358], ["H", "2i", 0.1217, 0.7172, 0.1041], ["H", "2i", 0.1777, 0.6887, 0.7701], ["H", "2i", 0.191, 0.2107, 0.4871], ["H", "2i", 0.1739, 0.9481, 0.8067], ["H", "2i", 0.2111, 0.4998, 0.096], ["H", "2i", 0.3046, 0.0782, 0.4003], ["H", "2i", 0.2536, 0.8362, 0.0057], ["H", "2i", 0.3181, 0.6548, 0.5005], ["H", "2i", 0.3676, 0.9271, 0.3806], ["H", "2i", 0.352, 0.5487, 0.9179], ["H", "2i", 0.3504, 0.7965, 0.1522], ["H", "2i", 0.3576, 0.1473, 0.6863], ["H", "2i", 0.3652, 0.6678, 0.3445], ["H", "2i", 0.4387, 0.4468, 0.736], ["H", "2i", 0.4466, 0.5742, 0.4568], ["H", "2i", 0.4342, 0.9019, 0.7494], ["H", "2i", 0.5022, 0.2502, 0.2576], ["H", "2i", 0.4867, 0.1454, 0.1007]], "relaxed_in": "r²SCAN+rVV10", "starting_structure": "a measured one from the Crystallography Open Database"}, "values": {"r²SCAN_gap_without_the_coupling_eV": 2.65, "r²SCAN_gap_with_the_coupling_eV": 2.65, "valence_top_at": "zone-boundary point k = (0, 0, 0.5)", "conduction_bottom_at": "zone-boundary point k = (0.5, 0, −0.5)", "valence_spin_splitting_meV": 0, "valence_spin_splitting_coefficient_α_eV_Å": 0, "conduction_spin_splitting_meV": 0, "conduction_spin_splitting_coefficient_α_eV_Å": 0}, "ground_state": {"method": "r²SCAN+rVV10", "program": "dft", "energy_above_hull_meV_per_atom": 120, "magnetic_order": "none"}, "notes_on_the_results": {"notes": ["Without the coupling, neither edge is a threefold level that lies clear of the other bands, so no split-off energy is given.", "The remaining notes are on the crystal's structure and ground state.", "Its volume ends 6% smaller than in the measured structure from which it began. The calculation leaves out thermal and zero-point expansion."]}, "run_times": {"this_property": ["r²SCAN single point, 2 runs (80 atoms): 11 s (18 k-points) and 42 s (60 k-points) on 16 vCPUs (Intel Xeon).", "r²SCAN single point with band energies, 3 runs (80 atoms, 18 k-points): from 11 s (bands at 30 k-points) to 21 s (bands at 66 k-points) on 16 vCPUs (AMD EPYC), summing to 49 s.", "r²SCAN+SOC single point with band energies (80 atoms, 18 k-points, with a search for the band edges over many further k-points): 79 s on 16 vCPUs (Intel Xeon).", "Together these used 48 vCPU-minutes."]}}